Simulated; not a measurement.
{"formula": "NiCu", "space_group": "R-3m", "property": "plasma frequency and Fermi velocity", "method": {"name": "r²SCAN", "program": "The DFT code and BoltzTraP2 26.3.1", "known_error": "In our tests on 28 metals, its plasma frequencies missed the measured ones by 13% in the median and were mostly too high, most of all in the magnets Fe and FeSn, at 1.7 and 2.6 times the measured."}, "notes": ["BoltzTraP2 interpolated the bands from 5576 irreducible k-points. The sums over the Fermi surface are at 300 K, without spin–orbit coupling. The plasma frequency is Drude's, unscreened. All electrons are taken to have one mean free path λ, which isn't calculated. Correlations that make electrons heavier are left out.", "These are the figures of the magnetic order that is given, and can change much with that order.", "The remaining notes are on the crystal's structure and ground state.", "r²SCAN can give a metal moments that are too large, or that the real one lacks, and can choose the wrong order."], "caution": "The crystal's structure or ground state is in some doubt; see the notes after the results.", "structure": {"cell": {"a": 2.488, "c": 24.491}, "sites": [["Ni", "6c", 0, 0, 0.1265], ["Cu", "6c", 0, 0, 0.376]], "relaxed_in": "r²SCAN", "starting_structure": "a calculated one from the Alexandria database"}, "values": {"plasma_frequency_eV": 5.36, "rms_fermi_velocity_1e5_m_per_s": 3.3, "resistivity_times_mean_free_path_1e-16_ohm_m2": 7.5, "lowest_plasma_frequency_eV": 4.29, "highest_plasma_frequency_eV": 5.82, "resistivity_times_mean_free_path_along_best_axis_1e-16_ohm_m2": 6.11, "resistivity_times_mean_free_path_along_worst_axis_1e-16_ohm_m2": 13.7}, "ground_state": {"method": "r²SCAN", "program": "dft", "energy_above_hull_meV_per_atom": 30, "magnetic_order": "antiferromagnetic", "kind_of_order_is_decided_in_this_method": false}, "notes_on_the_results": {"notes": ["The plasma frequency is 5.82 eV in the ab plane and 4.29 along c, with a root mean square of 5.36.", "The resistivity times λ is 6.11 × 10⁻¹⁶ Ω m² in the ab plane and 13.7 along c, with a harmonic mean of 7.50.", "The remaining notes are on the crystal's structure and ground state.", "The magnetic order is undecided, since the lowest states are too close to rank with confidence."]}, "run_times": {"this_property": ["r²SCAN single point with band energies, 26 runs (8 atoms, 2,700 k-points, spin-polarised): from 18 s (bands at 96 k-points) to 35 s (bands at 428 k-points) on 16 vCPUs (AMD EPYC), summing to 12 min.", "BoltzTraP2, band interpolation and Boltzmann transport, 4 runs (8 atoms, 22 bands): from 19 s (96 irreducible k-points) to 36 s (1,849 irreducible k-points) on 4 vCPUs (AMD EPYC), summing to 99 s.", "BoltzTraP2, band interpolation and Boltzmann transport (8 atoms, 22 bands, 5,576 irreducible k-points): 3.1 min on 32 vCPUs (AMD EPYC).", "Together these used 4.9 vCPU-hours."]}}